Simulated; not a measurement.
{"formula": "SrRuSb2", "space_group": "P4/nmm", "property": "Bader charges", "method": {"name": "r²SCAN+rVV10, with Bader's analysis of the density", "program": "our DFT code", "known_error": "In our tests on over 100 crystals, our DFT code's and VASP's mean charges of an element differed by 0.01 e in the median, and by about 0.3 e at most, in perchlorates, where our DFT code's match a calculation with all the electrons."}, "notes": ["Sites are numbered by element in the order of the structure's list, and are given only where an element's atoms differ by 0.05 e or more.", "A Bader charge is not an oxidation state: in a salt it's usually smaller, and in an alloy it also counts how the atoms share the space.", "Our own script averages the atoms' charges, and gives any maximum of the density on a bond between two like atoms of a non-metal or metalloid to those atoms.", "Electrons between the atoms, as in an electride, count as an atom's unless the density has a maximum there.", "The values leave out spin–orbit coupling."], "values": {"mean_charges_e": {"Sr": 1.4, "Ru": -0.54, "Sb": -0.43}, "charges_of_unlike_sites_e": {"Sb1": -0.59, "Sb2": -0.27}, "mean_basin_volumes_Å3": {"Sr": 19.4, "Ru": 20.6, "Sb": 32.5}}, "structure": {"origin_choice": 2, "cell": {"a": 4.387, "c": 10.895}, "sites": [["Sr", "2c", 0.25, 0.25, 0.253], ["Ru", "2a", 0.75, 0.25, 0], ["Sb", "2b", 0.75, 0.25, 0.5], ["Sb", "2c", 0.25, 0.25, 0.8734]], "relaxed_in": "r²SCAN+rVV10", "starting_structure": "a calculated one from the Alexandria database"}, "ground_state": {"method": "r²SCAN+rVV10", "program": "our DFT code", "energy_above_hull_meV_per_atom": 79, "magnetic_order": "none"}, "run_times": {"this_property": ["Our DFT code, r²SCAN+rVV10 single point with Bader charges (8 atoms, 432 k-points): 27 s on 4 vCPUs (AMD EPYC)."]}}